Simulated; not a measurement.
{"formula": "BaAs2S4", "space_group": "P2_1/c", "property": "spin–orbit splittings at the band edges", "method": {"name": "r²SCAN with spin–orbit coupling", "program": "dft", "known_error": "In our tests on 11 semiconductors with no atom heavier than tellurium, r²SCAN's split-off energies were typically 5% under the measured ones (in Carrier and Wei, arXiv:cond-mat/0403409), while its gaps are usually too narrow, and its spin splittings have had only one test against measurement (Sakano et al., arXiv:1205.3005)."}, "notes": ["The bands, and so the gap, were made self-consistent with spin–orbit coupling, with no atom moved.", "The crystal has an inversion, which with time reversal keeps every level twofold, so no band's spins are split.", "Coordinates of k are in the reciprocal axes of the conventional cell.", "The remaining notes are on the crystal's structure and ground state.", "The gap in r²SCAN+rVV10 is typically 20 to 30% too narrow, by our tests."], "caution": "The crystal's structure or ground state is in some doubt; see the notes after the results.", "values": {"r²SCAN_gap_without_the_coupling_eV": 1.64, "r²SCAN_gap_with_the_coupling_eV": 1.64, "valence_top_at": "zone-boundary point k = (0.5, 0, 0)", "conduction_bottom_at": "near k = (0, 0.42, 0)", "valence_spin_splitting_meV": 0, "valence_spin_splitting_coefficient_α_eV_Å": 0, "conduction_spin_splitting_meV": 0, "conduction_spin_splitting_coefficient_α_eV_Å": 0}, "structure": {"cell": {"a": 8.817, "b": 8.119, "c": 19.849, "beta": 101.96}, "sites": [["Ba", "4e", 0.0279, 0.055, 0.2989], ["Ba", "4e", 0.4717, 0.5381, 0.1815], ["As", "4e", 0.0315, 0.7028, 0.9772], ["As", "4e", 0.2062, 0.5293, 0.6283], ["As", "4e", 0.3497, 0.1546, 0.4945], ["As", "4e", 0.3682, 0.0057, 0.8801], ["S", "4e", 0.0335, 0.155, 0.1462], ["S", "4e", 0.1253, 0.5021, 0.0734], ["S", "4e", 0.1439, 0.1658, 0.9663], ["S", "4e", 0.2459, 0.677, 0.7274], ["S", "4e", 0.2781, 0.1526, 0.7842], ["S", "4e", 0.2971, 0.5492, 0.9179], ["S", "4e", 0.4284, 0.1359, 0.1523], ["S", "4e", 0.4733, 0.6905, 0.5522]], "relaxed_in": "r²SCAN+rVV10", "starting_structure": "a guess, made by putting other elements into another crystal's structure, and relaxing or resizing it with learned potentials"}, "ground_state": {"method": "r²SCAN+rVV10", "program": "dft", "energy_above_hull_meV_per_atom": 0, "magnetic_order": "none"}, "notes_on_the_results": {"notes": ["Without the coupling, neither edge is a threefold level that lies clear of the other bands, so no split-off energy is given.", "The remaining notes are on the crystal's structure and ground state.", "Learned potentials relaxed some other structures of this formula and put them higher, and DFT didn't calculate them, so one may still be lower."]}, "run_times": {"this_property": ["r²SCAN single point, 2 runs (56 atoms): 7 s (9 k-points) and 30 s (32 k-points) on 16 vCPUs.", "r²SCAN single point with band energies, 4 runs (56 atoms, 9 k-points): from 26 s (bands at 21 k-points) to 64 s (bands at 55 k-points) on 16 vCPUs (AMD EPYC), summing to 3.0 min.", "r²SCAN+SOC single point with band energies (56 atoms, 9 k-points, with a search for the band edges over many further k-points): 89 s on 16 vCPUs (AMD EPYC).", "Together these used 82 vCPU-minutes."]}}